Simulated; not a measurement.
{"formula": "CuIBr3", "space_group": "P-1", "property": "effective masses", "method": {"name": "r²SCAN+rVV10 without spin–orbit coupling or phonons, as the bare bands' conductivity masses, averaged over each edge's carriers at 300 K", "program": "The DFT code and BoltzTraP2 26.3.1", "known_error": "We have no test on magnets or on bands as narrow as its holes', whose masses depend strongly on the functional, and whose real carriers often hop as small polarons."}, "notes": ["A carrier's mass is the harmonic mean over directions.", "The distance to the next band is the least at one k-point, among the states within 0.1 eV of the edge.", "Spin–orbit coupling on its heavy atoms can change the masses markedly.", "The moments are held in their order, which a real crystal may have lost at 300 K. Another order, even of nearly the same energy, can halve or double a heavy mass.", "Values are capped at 50 mₑ. A heavier mass is only rough, and the interpolation's noise can make it far too light.", "The remaining notes are on the crystal's structure and ground state.", "Without a U, the gap in r²SCAN+rVV10 of a compound with moments on an open d shell can be several times too narrow.", "r²SCAN+rVV10 can choose the wrong magnetic order, or give one to a crystal that really has none."], "caution": "Some of these results are doubtful; see the notes after them.", "structure": {"cell": {"a": 6.863, "b": 6.754, "c": 7.25, "alpha": 88.33, "beta": 100.15, "gamma": 103.16}, "sites": [["Cu", "2i", 0.2477, 0.497, 0.4903], ["I", "2i", 0.3216, 0.0761, 1.0245], ["Br", "2i", 0.059, 0.7535, 0.4911], ["Br", "2i", 0.1888, 0.403, 0.0358], ["Br", "2i", 0.4523, 0.2531, 0.5457]], "relaxed_in": "r²SCAN+rVV10", "starting_structure": "a calculated one from the Alexandria database"}, "values": {"electron_mass_mₑ": 0.34, "electron_masses_by_direction_mₑ": {"along [1−10]": 0.12, "at 4° from [110]": 4.7, "at 4° from the normal to the ab plane": 43}, "electron_density_of_states_mass_mₑ": 2.3, "effective_density_of_conduction_states_at_300_K_per_cm3": 8.5e+19, "distance_to_the_next_conduction_band_of_its_spin_eV": 0.27, "hole_mass_mₑ": 3.4, "hole_masses_by_direction_mₑ": {"at 10° from b": 2.0, "at 15° from the normal to the bc plane": 2.5, "normal to the ab plane": "over 50"}, "hole_density_of_states_mass_mₑ": 5.5, "effective_density_of_valence_states_at_300_K_per_cm3": 3.2e+20, "distance_to_the_next_valence_band_of_its_spin_eV": 0.07}, "ground_state": {"method": "r²SCAN+rVV10", "program": "dft", "energy_above_hull_meV_per_atom": 70, "magnetic_order": "antiferromagnetic"}, "notes_on_the_results": {"notes": ["Holes: 2.04 mₑ at 10° from b, 2.53 at 15° from the normal to the bc plane and 97 normal to the ab plane, with a harmonic mean of 3.35. Their density-of-states mass, with all bands and valleys, is 5.48 mₑ. At the edge's own wavevector, the next band of its spin lies 0.17 eV lower. Among the states within 0.1 eV of the edge, that vertical distance falls to about 0.07 eV.", "The gap of these bands, 0.29 eV, is well under HSE06's, 1.15, but HSE06 can overstate the gaps of such compounds, so either may be the nearer.", "The real crystal may be a metal, without these band edges.", "The magnetic cell is twice as large as the crystal's primitive cell. That folds the bands, so the next band can be the same one, brought from another wavevector."]}, "run_times": {"this_property": ["r²SCAN+rVV10 single point with band energies, 7 runs (20 atoms, 72 k-points, spin-polarised): from 36 s (bands at 1 k-point) to 2.8 min (bands at 320 k-points) on 16 vCPUs, summing to 12 min.", "BoltzTraP2, band interpolation and Boltzmann transport (20 atoms, 14 bands, 615 irreducible k-points): 27 s on 4 vCPUs (AMD EPYC).", "Together these used 3.2 vCPU-hours."]}}